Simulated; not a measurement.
{"formula": "LaSb", "space_group": "Fm-3m", "property": "relaxed structure and ground state", "method": {"name": "B3LYP", "program": "dft", "in_general": "The crystal is relaxed with density functional theory in a plane-wave PAW code, using B3LYP, a hybrid functional that was fitted to molecules, with a fifth of exact exchange, with spin. DFT starts from a learned potential's guess (PET-MAD or PET-OMat) where that lies near the starting structure, and from the starting structure too where the guess goes far. A few collinear magnetic orders are tried wherever a moment survives, and the relaxation keeps the starting symmetry unless such an order lowers it. All this is at 0 K, for perfectly ordered crystals, without zero-point energy, spin–orbit coupling, a Hubbard U or long-range dispersion forces. Here r²SCAN relaxes each crystal first and searches its magnetic orders. B3LYP then relaxes it again on a coarser k-mesh, and its energy is corrected to the usual mesh by the change that r²SCAN shows between the two. In HSE06, where we tested it, that leaves an error of about 2 meV per atom in an insulator, and up to 20 in a metal. Where both functionals give a crystal no moments and a gap of over 0.15 eV, and r²SCAN shows that the coarser mesh displaces its structure, that is corrected in the same way."}, "structure": {"cell": {"a": 6.636}, "sites": [["La", "4a", 0, 0, 0], ["Sb", "4b", 0.5, 0.5, 0.5]], "relaxed_in": "B3LYP", "starting_structure": "a measured one from the Crystallography Open Database", "before_relaxation": {"space_group": "Fm-3m", "cell": {"a": 6.49}, "sites": [["La", "4a", 0, 0, 0], ["Sb", "4b", 0.5, 0.5, 0.5]]}}, "values": {"volume_Å3_per_atom": 36.53, "density_g_per_cm3": 5.92, "band_gap_eV": 0.38, "least_direct_gap_eV": 1.06, "magnetic_order": "none"}, "measured": ["Measured at an unlisted temperature: a = 6.490 Å (Abdusalyamova et al., Journal of the Less-Common Metals 166, 221, 1990; COD 1537613). The relaxed volume is 6.9% larger."], "notes_on_the_results": {"notes": ["Relaxed LaSb: space group Fm-3m, 2 atoms in the primitive cell, 36.53 Å³ per atom, 5.92 g/cm³", "Neighbours: La has 6 Sb at 3.32 Å [octahedron]. Sb has 6 La at 3.32 Å [octahedron].", "Elemental Sb couldn't be calculated in B3LYP, so there is no formation energy.", "Magnetism: no moments. No lower state with moments came from a search in r²SCAN.", "r²SCAN had relaxed the crystal to 35.34 Å³ per atom.", "Band gap (B3LYP): 0.38 eV, indirect, from Γ to X. The least direct gap is 1.06 eV, at X. On this structure r²SCAN has no gap."]}, "run_times": {"this_calculation": ["r²SCAN single point, 6 runs (2 atoms): from 2 s (5×5×5 k-mesh, spin-polarised) to 9 s (9×9×9 k-mesh, spin-polarised, light settings) on 4 vCPUs, summing to 22 s.", "r²SCAN relaxation, 2 runs (2 atoms): 6 s (11×11×11 k-mesh, 4 steps) and 12 s (14×14×14 k-mesh, 2 steps) on 4 vCPUs.", "B3LYP relaxation (2 atoms, 9×9×9 k-mesh, 5 steps): 2.3 min on 16 vCPUs (AMD EPYC).", "r²SCAN single point with band energies, 3 runs (2 atoms, 9×9×9 k-mesh): from 1 s (bands at 5 k-points) to 4 s (bands at 332 k-points) on 4 vCPUs (AMD EPYC), summing to 7 s.", "B3LYP single point (2 atoms, 6×6×6 k-mesh): 9 s on 16 vCPUs (AMD EPYC).", "Together these used 42 vCPU-minutes."]}}